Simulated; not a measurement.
{"formula": "AuSn", "space_group": "P2_1/m", "property": "orbital make-up of the electronic states", "method": {"name": "r²SCAN, with Löwdin's projections of the states", "program": "our DFT code", "known_error": "In our tests on 61 crystals, our DFT code and VASP agreed within 0.05 eV on a centre and 1 point on a share nine times in ten, but another choice of orbitals often changes a share by 10 to 60% of itself, and typically moves a centre by 0.1 eV, or by 0.3 for an early metal's d and 0.7 for a metal's p."}, "notes": ["Our DFT code projects the states on free atoms' orbitals, made orthogonal by Löwdin's method, and our own script averages over energy, so counts and shares are approximate.", "A shell's centre is the mean energy of the middle 80% of its filled states, over all its element's atoms, and its marks are the means around their 10% and 90% points. Its count includes its share of the bonds, so a formally empty shell has one too.", "Energies are from the Fermi level, and states are counted down to −12 eV, or −17 for Sn 5s and Sn 5p. A shell may have gaps between its marks, so its centre is a mean and needn't be a level. Weight in a distant band can pull a mark far out, and the centre too.", "Densities of states are of both spins, and are converged to about 5%, except beside narrow peaks and in dips. Those at the Fermi level are averaged over about 0.1 eV, so beside a steep edge they take in its tail.", "The rest of the states lies in shells that aren't named, such as most elements' outer s, or in no orbital, as between the atoms. Most metals' empty p shells aren't projected on, so their neighbours' counts and shares take in part of that weight.", "These states are calculated without spin–orbit coupling, which would split Au 5d and Sn 5p."], "structure": {"cell": {"a": 4.292, "b": 3.77, "c": 5.617, "beta": 103.13}, "sites": [["Au", "2e", 0.1748, 0.25, 0.2002], ["Sn", "2e", 0.3073, 0.25, 0.7134]], "relaxed_in": "r²SCAN", "starting_structure": "a calculated one from the Alexandria database"}, "values": {"filled_shells": {"Au 5d": {"electrons_per_atom": 9.6, "centre_eV": -5.02, "lower_mark_eV": -6.2, "upper_mark_eV": -3.6}, "Sn 5s": {"electrons_per_atom": 1.7, "centre_eV": -7.0, "lower_mark_eV": -9.8, "upper_mark_eV": -1.7}, "Sn 5p": {"electrons_per_atom": 2.5, "centre_eV": -3.65, "lower_mark_eV": -7.5, "upper_mark_eV": -0.5}}, "states_at_the_fermi_level_per_eV_per_atom": 0.4, "mean_states_per_eV_per_atom_in_ranges_from_the_fermi_level": {"−1.5 to 0 eV": 0.36, "−0.3 to 0 eV": 0.42, "0 to 0.3 eV": 0.41, "0 to 1.5 eV": 0.4}, "shares_at_the_fermi_level_percent": {"Sn 5p": 60, "Au 5d": 13, "Sn 5s": 12, "the rest": 15}, "states_at_the_fermi_level_per_eV_per_atom_of_its_element": {"Au 5d": 0.1, "Sn 5s": 0.098, "Sn 5p": 0.48}}, "ground_state": {"method": "r²SCAN", "program": "our DFT code", "energy_above_hull_meV_per_atom": 34, "magnetic_order": "none"}, "notes_on_the_results": {"notes": ["Within 1.5 eV of the Fermi level the density of states, per eV and atom and averaged over about 0.1 eV, is highest (0.43) at −0.25 eV. Within 1.5 eV of the Fermi level it is lowest (0.31) at −1.20 eV.", "The remaining notes are on the crystal's structure and ground state.", "The crystal lies 34 meV per atom above another structure of this formula, a measured one (COD 1510301) in space group P6_3/mmc."]}, "run_times": {"this_property": ["Our DFT code, r²SCAN single point with density of states (4 atoms, 630 k-points, 3,264-point k-mesh for the density of states): 13 s on 16 vCPUs (AMD EPYC)."]}}